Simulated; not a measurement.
{"formula": "Ag2Au3Zn4", "space_group": "C2/m", "property": "plasma frequency and Fermi velocity", "method": {"name": "r²SCAN", "program": "The DFT code and BoltzTraP2 26.3.1", "known_error": "In our tests on 28 metals, its plasma frequencies missed the measured ones by 13% in the median and were mostly too high, most of all in the magnets Fe and FeSn, at 1.7 and 2.6 times the measured."}, "notes": ["BoltzTraP2 interpolated the bands from 2717 irreducible k-points. The sums over the Fermi surface are at 300 K, without spin–orbit coupling. The plasma frequency is Drude's, unscreened. All electrons are taken to have one mean free path λ, which isn't calculated. Correlations that make electrons heavier are left out."], "structure": {"cell": {"a": 7.642, "b": 4.474, "c": 8.335, "beta": 88.74}, "sites": [["Ag", "4i", 0.3322, 0, 0.7722], ["Au", "2a", 0, 0, 0], ["Au", "4i", 0.3327, 0, 0.4151], ["Zn", "4i", -0.0005, 0, 0.3347], ["Zn", "4i", 0.3338, 0, 0.0979]], "relaxed_in": "r²SCAN", "starting_structure": "a calculated one from the Alexandria database"}, "values": {"plasma_frequency_eV": 8.31, "rms_fermi_velocity_1e5_m_per_s": 13.0, "resistivity_times_mean_free_path_1e-16_ohm_m2": 9.59, "lowest_plasma_frequency_eV": 7.41, "highest_plasma_frequency_eV": 8.74, "resistivity_times_mean_free_path_along_best_axis_1e-16_ohm_m2": 8.83, "resistivity_times_mean_free_path_along_worst_axis_1e-16_ohm_m2": 11.4}, "ground_state": {"method": "r²SCAN", "program": "dft", "energy_above_hull_meV_per_atom": 15, "magnetic_order": "none"}, "notes_on_the_results": {"notes": ["The plasma frequency is 8.74 eV at 4° from the normal to the bc plane, 8.70 along b and 7.41 at 4° from c, with a root mean square of 8.31. On their own k-mesh, these sums have 0.25 states per eV and atom at the Fermi level.", "The resistivity times λ is 8.83 × 10⁻¹⁶ Ω m² at 5° from the normal to the bc plane, 8.90 along b and 11.4 at 5° from c, with a harmonic mean of 9.59."]}, "run_times": {"this_property": ["r²SCAN single point with band energies, 9 runs (9 atoms, 324 k-points): from 11 s (bands at 148 k-points) to 32 s (bands at 906 k-points) on 16 vCPUs (AMD EPYC), summing to 2.8 min.", "BoltzTraP2, band interpolation and Boltzmann transport, 4 runs (9 atoms, 6 bands): from 11 s (1,063 irreducible k-points) to 53 s (2,717 irreducible k-points) on 4 vCPUs (AMD EPYC), summing to 89 s.", "Together these used 50 vCPU-minutes."]}}